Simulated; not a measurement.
{"formula": "Li4CoCr3O8", "space_group": "P2/m", "property": "magnetic ground state among collinear orders", "method": {"name": "r²SCAN+U (U = 2.3 eV on Co and 1 eV on Cr)", "program": "dft", "known_error": "On oxides and halides with a U in our tests, it told rightly whether a magnet has a net moment or is an antiferromagnet in 158 of 184, missed measured ordered moments by 0.3 μB on average, and gave an order to 10 of 11 that really have none. Its competing phases and elements may have used any of our builds. Put on one zero, their energies agreed within 0.13 meV per atom in nine of ten, but about one magnetic run in fifty ended in another state."}, "notes": ["The moments are spins alone, and a site's is that within a sphere whose radius is about 0.4 of its atom's shortest bond.", "A label such as Cr1 counts that element's sites, in the structure's order.", "In our tests on oxides, the gap in r²SCAN with a U missed measured ones by 0.5 eV on average, and was about as often too wide as too narrow."], "caution": "Some of these results are doubtful; see the notes after them.", "values": {"magnetic_order": "antiferromagnetic", "kind_of_order_is_decided_in_this_method": true, "net_moment_μB_per_formula_unit": 0.0, "site_moments_μB": {"Cr1": [2.4, -2.4], "Cr2": [2.4, -2.4]}, "list_of_orders": [{"order": "the ground state's order (spins opposed in all of the Cr2–Cr2 pairs at 2.87 Å, all of the Cr1–Cr2 pairs at 2.90 Å, none of the Cr1–Cr1 pairs at 5.00 Å and all at 5.03 Å)", "energy_meV_per_magnetic_atom": -44}, {"order": "spins opposed in all of the Cr2–Cr2 pairs at 2.87 Å, all of the Cr1–Cr2 pairs at 2.90 Å, none of the Cr1–Cr1 pairs at 5.00 Å and none at 5.03 Å", "energy_meV_per_magnetic_atom": -44}, {"order": "spins opposed in none of the Cr2–Cr2 pairs at 2.87 Å, all of the Cr1–Cr2 pairs at 2.90 Å, none of the Cr1–Cr1 pairs at 5.00 Å and all at 5.03 Å", "energy_meV_per_magnetic_atom": -33}, {"order": "parallel spins", "energy_meV_per_magnetic_atom": 0}]}, "structure": {"cell": {"a": 4.97, "b": 5.761, "c": 5.049, "beta": 109.12}, "sites": [["Li", "1a", 0, 0, 0], ["Li", "1b", 0, 0.5, 0], ["Li", "2j", 0.5, 0.2443, 0], ["Co", "1g", 0.5, 0, 0.5], ["Cr", "1h", 0.5, 0.5, 0.5], ["Cr", "2k", 0, 0.247, 0.5], ["O", "2m", 0.2499, 0, 0.7246], ["O", "2n", 0.2393, 0.5, 0.729], ["O", "4o", 0.2626, 0.2437, 0.2757]], "relaxed_in": "r²SCAN+U (U = 2.3 eV on Co and 1 eV on Cr)", "starting_structure": "a calculated one from the Materials Project"}, "ground_state": {"method": "r²SCAN+U", "program": "dft", "energy_above_hull_meV_per_atom": 5}, "notes_on_the_results": {"notes": ["By their coarse meshes of k-points, the list's energies can be several meV off.", "Spins are opposed in all of the Cr2–Cr2 pairs at 2.85 Å and in all of the Cr1–Cr2 pairs at 2.88 Å. The spins form alternating (011) layers, 0.9 to 1.8 Å apart.", "This is the lowest state found from 23 collinear starts. The list's distances and energies, per Cr, are from rougher runs with fewer k-points, on the structure relaxed from parallel spins. With the two compared states relaxed and with the full k-points, this state lies 50 meV per Cr below parallel spins. The list leaves out further states, from −33 up.", "A run that starts from free atoms' orbitals, with high parallel spins, ends instead in another insulating state with moments of 3.0 μB. That lies 54 meV per atom above the lowest state that a search of the orbitals finds, with both on a starting guess that a learned potential had relaxed and DFT hadn't."]}}